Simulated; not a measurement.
{"reaction": "[Sn(C₂O₄)(H₂O)₂] ⇌ [Sn(C₂O₄)(OH)(H₂O)]⁻ + H⁺", "what": "Loss of a proton from Sn(II) with 1 × oxalate, at a net charge of 0", "ligand": {"name": "oxalate", "as_a_neutral_molecule": "C₂H₂O₄", "SMILES_without_its_movable_protons,_and_with_its_donors_numbered": "[O-:1]C(=[O:2])C([O-:3])=[O:4]"}, "about": "An equilibrium in water at 25 °C and infinite dilution, of the sort that decides what wet etches, cleans and polishes dissolve and keep in solution. A complex here has one central atom, and is given in its lowest form found, with whatever number of bound waters that has. Ions and ligands are crossed to fill series, so many of these species would really precipitate, polymerise or react further, or form too slowly to be seen, and none of that is considered.", "series": ["Loss of a proton from M(II) with 1 × oxalate, at a net charge of 0", "Loss of a proton from Sn(II) with 1 × L, at a net charge of 0", "Loss of a proton from Sn(II) with n × oxalate, at a net charge of +2 − 2n", "Loss of a proton from Sn(II) with 1 × oxalate, at a net charge of q"], "method": {"solvent": "There are two models of the water, both inside a continuum. The fuller one gives each solute 12 explicit outer waters, beyond any that are bound to its centre. The other has no outer waters. The continuum has no hydrogen bonds, and hydrates small or highly charged ions too weakly, so without outer waters a reaction that neutralises charge is often too favourable by many powers of ten.", "structures": "The learned potential OrbMol-v2, with a cheap continuum and corrections from DFT, searched the number of bound waters, the donors, the protons' places, the shape and the conformation. The lowest forms were then relaxed in B3LYP-D4 by PySCF, in C-PCM water with SMD's radii, with def2-SVP on H to F, def2-TZVP on heavier atoms (less the main groups' f functions), and diffuse functions on N, chalcogens and halogens. They were ranked by their free energy in ωB97M-V, the main method, less 8 kJ/mol for each bound water, which is our estimate of its gain from outer waters. The lowest was given outer waters, as were any close second and any likely form with one or two more bound waters, which may last only among outer ones. The lowest of those was then taken, by that method and the potential's vibrations, or by DFT's own where those were in doubt. It's used in every method. The model with no outer waters uses the form from which that cluster was begun, which needn't be its own lowest. Except under its clusters, a species is described below as it is with no outer waters.", "outer_waters": "The learned potential searched about 250 arrangements of the outer waters on that form, and B3LYP-D4 relaxed the whole of the likeliest cluster in which the solute keeps its protons and ligands. Its vibrations are from one-sided differences of DFT's forces, less the potential's estimate of their anharmonic error. A solute X has the chemical potential of X(H₂O)₁₂, less that of (H₂O)₁₂ at a twelfth of the liquid's concentration. One minimum so stands for the liquid's many arrangements. Bound waters may come off as it relaxes, which leaves more than 12 outer ones, and those further ones are subtracted at water's own chemical potential. The solute's conformation isn't searched again among the waters, so it may keep an inner hydrogen bond that they would really open. A free ligand, or an ion with only water's ligands, usually has the mean of two or three independent searches. Any CCSD(T) value with outer waters is ωB97M-V's, plus what CCSD(T) changes in the reaction without them, in which each proton is for this counted as H₃O⁺ less H₂O. There is none if a species has another form among the waters.", "free_energies": "All methods share the terms for nuclear motion: a rigid rotor with B3LYP-D4's unscaled harmonic vibrations, from differences of its forces, with Grimme's free-rotor entropy for modes under about 100 cm⁻¹. Small imaginary wavenumbers, which waters' nearly free turns often give, count as real. The terms include the spin's multiplicity and the symmetry number, which for a complex and its clusters is that of its donors on the nearest ideal polyhedron, halved if it's chiral and its ligand isn't. A linear complex has the whole molecule's, if that is larger. Other forms, conformers and orbital degeneracy aren't counted. Solutes are at 1 mol/L, and water is the pure liquid.", "energies": "Final energies are single points by PySCF, in the def2-TZVPD basis with density fitting, in SMD's continuum of water at 25 °C, with SMD18's radii for Br and I and at least 2 Å for each metal. Elements past Kr have def2's scalar-relativistic core potentials, and there is no other relativity, no spin–orbit coupling and no counterpoise correction. The second continuum is C-PCM, with 1.2 times the van der Waals radii (1.32 Å for H, and at least 2.4 Å for metals) and no surface tensions. The values in a vacuum are on the same structures. There most ions with two or more negative charges don't bind their last electrons, which only the basis holds in. CCSD(T) is a composite estimate of its basis limit in a vacuum, with ωB97M-V's solvation energy added: Hartree–Fock in quadruple zeta, MP2's correlation extrapolated from triple and quadruple zeta (both by PySCF), and Psi4's DLPNO-CCSD(T) less its local MP2 in triple zeta, with its normal cut-offs, but for a tight one on pairs and looser ones on triples. The bases are jun-cc-pV(n+d)Z for H, B to F and Al to Cl, cc-pwCVnZ for the d block, and aug-cc-pwCVnZ less its highest diffuse shell for the heavier p block, with core potentials from Cu on. The d block's outer cores and the heavier p block's d shells are correlated, and other cores are frozen. On 14 small reactions of ours, the local approximation was 0.014 eV (0.6% of their mean size) from canonical CCSD(T) on average, and at most 0.04 eV (3%), and bound every complex a little too weakly.", "water": "With outer waters, a water molecule's chemical potential is the step from (H₂O)₁₂ to (H₂O)₁₃, by the means of about 16 searches of each. Without them, it's that of one molecule in the continuum, at 55.34 mol/L.", "protons": "With outer waters, the proton's chemical potential is calculated, as the step from (H₂O)₁₂ to H⁺(H₂O)₁₂. Without them it isn't calculated: its hydration free energy is −1112.5 kJ/mol, which Tissandier and colleagues derived from measurements (as given by Kelly, Cramer and Truhlar, J. Phys. Chem. B 111, 408).", "properties": "Charges, spins and Wiberg's bond orders are of ωB97M-V's orbitals in SMD, in intrinsic atomic orbitals that are built on the free atoms' Hartree–Fock orbitals. The frontier levels are that calculation's too, where the lowest empty one is often a diffuse state, and the dipole is about the centre of mass.", "tests": "Of 464 species that were searched again with twice the starts, 13 came out over 14 kJ/mol lower with outer waters, which is 2.5 powers of ten in a constant, and 13 as much higher. The largest fall was 25 kJ/mol. Of 925 searches of outer waters on ions that had several, 1 ended over 25 kJ/mol above their middle one, or the lower of two. Such a stray is left out, but wouldn't be noticed in a complex with a ligand, which nearly always has only one. In 189 reactions with no outer waters, ωB97M-V/def2-QZVPPD was 2.9 kJ/mol from the main method on average (4.2% of their free energies' mean size). In 189 reactions with no outer waters, ωB97M-V by Psi4 was 0.9 kJ/mol from the main method on average (1.3% of their free energies' mean size).", "runs": "The runs below include those on rival forms, whose warnings needn't apply to the forms that are used."}, "results": [{"model": "with 12 outer waters", "equation": "[Sn(C₂O₄)(H₂O)₂] ⇌ [Sn(C₂O₄)(OH)(H₂O)]⁻ + H⁺", "known_error": "Against 183 pKa values of complexes and oxoacids that were measured, or follow from measured constants, ωB97M-V's values with 12 outer waters were 1.6 powers of ten off on average (26% of their mean size), with a mean error of −0.3. The other methods' average misses were: PBE0-D3(BJ) 2.2, r²SCAN-D4 2.6, CCSD(T) 2.1 (on 81). Between like-charged cases that differ only in the ion or the ligand, the 1548 changes were off by 55% of their measured mean size, and 90% of the 1221 of a power of ten or more had the right sign. Within one oxidation state, the 563 changes were off by 80% of their measured mean size, and 85% of the 362 of a power of ten or more had the right sign. The check of ωB97M-V, whose marks were 2 powers of ten, 50% and 85%, was missed. For the 50 with this case's charges, the mean error was −1.0, with a standard deviation of 2.2. For the 5 with this ion, the mean error was −0.6, with a standard deviation of 1.8. Too few have this ligand to give an error for those.", "scatter": "Independent searches of one solute's outer waters scatter by about 6 kJ/mol, which here is a standard deviation of about 1.4 in the value.", "pKa": {"ωB97M-V": 2.9, "PBE0-D3(BJ)": 2.6, "r²SCAN-D4": 0.7}, "agreement": "The 3 methods agree in sign, and span 2.2, or 76% of ωB97M-V's value. They share the structures and the model of the water, whose errors aren't in that spread."}, {"model": "with no outer waters", "equation": "[Sn(C₂O₄)(H₂O)₂] ⇌ [Sn(C₂O₄)(OH)]⁻ + H₂O + H⁺", "known_error": "Against 184 pKa values of complexes and oxoacids that were measured, or follow from measured constants, ωB97M-V's values with no outer waters were 3.7 powers of ten off on average (61% of their mean size), with a mean error of −1.6. The other methods' average misses were: PBE0-D3(BJ) 3.7, r²SCAN-D4 3.6, LC-ωPBE-D3(BJ) 3.8, CCSD(T) 4.3 (on 98). Between like-charged cases that differ only in the ion or the ligand, the 1583 changes were off by 91% of their measured mean size, and 87% of the 1256 of a power of ten or more had the right sign. Within one oxidation state, the 564 changes were off by 118% of their measured mean size, and 85% of the 363 of a power of ten or more had the right sign. The check of ωB97M-V, whose marks were 2 powers of ten, 50% and 85%, was missed. For the 51 with this case's charges, the mean error was −1.4, with a standard deviation of 3.9. For the 5 with this ion, the mean error was −3.4, with a standard deviation of 1.6. Too few have this ligand to give an error for those.", "pKa": {"ωB97M-V": 2.0, "PBE0-D3(BJ)": 4.3, "r²SCAN-D4": 3.1, "LC-ωPBE-D3(BJ)": 3.9, "CCSD(T)": 3.1}, "agreement": "The 5 methods agree in sign, and span 2.3, or 115% of ωB97M-V's value. They share the structures and the model of the water, whose errors aren't in that spread.", "in_another_continuum": {"ωB97M-V in C-PCM": 0.5}}], "free_energy's_parts_kJ_per_mol": {"ωB97M-V energy in a vacuum": 1318.9, "ωB97M-V SMD solvation": -122.5, "the protons' cited hydration": -1112.5, "B3LYP-D4 nuclear motion, with spin and symmetry": -72.7, "total with no outer waters": 11.2, "ωB97M-V change to the model with outer waters": 5.3, "total with 12 outer waters": 16.4}, "species": [{"species": "[Sn(C₂O₄)(H₂O)₂]", "spin": "singlet", "coordination_number": 4, "shape": "distorted seesaw", "opposite_each_other": ["H₂O and H₂O"], "bonds_to_the_centre": [{"donor": "carboxyl O of C₂O₄", "B3LYP-D4_lengths_Å": [2.194, 2.201], "ωB97M-V_bond_orders": [0.43, 0.42]}, {"donor": "H₂O", "B3LYP-D4_lengths_Å": [2.502, 2.513], "ωB97M-V_bond_orders": [0.24, 0.24]}], "ωB97M-V_charges_e": {"Sn": 1.21, "C₂O₄": -1.47, "H₂O, on average": 0.13}, "most_positive_proton": {"on": "O", "ωB97M-V_charge_e": 0.43, "B3LYP-D4_bond_length_Å": 0.972}, "ωB97M-V_levels_eV": {"highest filled": -10.072, "lowest empty": 0.564}, "ωB97M-V_dipole_D": 15.83, "ωB97M-V_SMD_solvation_energy_kJ_per_mol": -191.6, "CCSD_T1_diagnostic": 0.0166, "B3LYP-D4_zero_point_energy_kJ_per_mol": 191.6, "symmetry_number": 2, "searched": {"relaxations by the learned potential": 220, "constitutions ranked by DFT": 31, "forms that DFT began to relax": 9}, "other_forms": [{"form": "[Sn(C₂O₄)(H₂O)₃]", "spin": "singlet", "shape": "square pyramidal", "donors": {"carboxyl O of C₂O₄": 2, "H₂O": 3}, "free_energy_above_it_with_no_outer_waters_kJ_per_mol": {"ωB97M-V": 7.3, "PBE0-D3(BJ)": 8.4, "r²SCAN-D4": 4.8, "LC-ωPBE-D3(BJ)": 11.3}}, {"form": "[Sn(C₂O₄)(H₂O)]", "spin": "singlet", "shape": "trigonal pyramidal", "donors": {"carboxyl O of C₂O₄": 2, "H₂O": 1}, "free_energy_above_it_with_no_outer_waters_kJ_per_mol": {"ωB97M-V": 4.3, "PBE0-D3(BJ)": 3.0, "r²SCAN-D4": 6.0, "LC-ωPBE-D3(BJ)": 1.6}}], "B3LYP-D4_harmonic_wavenumbers_cm⁻¹": "31i 53 58 68 85 102 143 155 161 177 226 248 349 377 387 486 502 505 511 577 771 850 890 1283 1390 1572 1573 1687 1703 3736 3740 3817 3821", "B3LYP-D4_atoms_Å": "Sn 0.000 0.000 0.000; O 0.520 2.060 -0.573; C 0.333 2.981 0.312; O 0.569 4.175 0.151; C -0.243 2.485 1.686; O -0.449 3.296 2.584; O -0.462 1.216 1.767; O 2.248 0.115 1.092; O -2.307 0.816 -0.573; H 2.942 -0.350 0.595; H 2.577 1.024 1.201; H -2.612 0.517 -1.447; H -2.380 1.785 -0.595", "forms_compared_with_outer_waters": {"about": "Each is from its own search, and as DFT left it. Their free energies are by ωB97M-V and the learned potential's vibrations, and are unsure by about 10 kJ/mol. ", "forms": [{"form": "[Sn(C₂O₄)(H₂O)₂]", "spin": "singlet", "shape": "seesaw", "donors": {"carboxyl O of C₂O₄": 2, "H₂O": 2}, "free_energy_kJ_per_mol": 0}, {"form": "[Sn(C₂O₄)(H₂O)₃]", "spin": "singlet", "shape": "square pyramidal", "donors": {"carboxyl O of C₂O₄": 2, "H₂O": 3}, "free_energy_kJ_per_mol": 12}]}, "its_clusters_with_outer_waters": [{"hydrogen_bonds_given_to_the_outer_waters": 4, "hydrogen_bonds_taken_from_them": 4, "ωB97M-V_charge_on_them_e": 0.07, "B3LYP-D4_bonds_to_the_centre_Å": {"carboxyl O of C₂O₄": [2.218, 2.218], "H₂O": [2.418, 2.456]}, "ωB97M-V_chemical_potential_less_that_with_no_outer_waters_kJ_per_mol": 3.6}], "the_first_cluster's_B3LYP-D4_atoms_Å": "Sn 0.000 0.000 0.000; O 0.700 1.951 -0.789; C 0.374 3.004 -0.134; O 0.728 4.153 -0.409; C -0.550 2.768 1.107; O -1.026 3.736 1.700; O -0.747 1.536 1.415; O 1.885 0.286 1.487; O -2.086 0.761 -1.049; H 2.618 -0.366 1.371; H 2.334 1.191 1.485; H -2.184 0.328 -1.933; H -2.854 0.448 -0.501; O 0.933 -0.016 4.034; H 1.293 0.073 3.116; H 1.650 -0.407 4.555; O -1.419 -1.431 4.152; H -1.340 -2.216 3.588; H -0.537 -0.987 4.097; O -4.112 -0.057 0.584; H -4.243 -1.015 0.527; H -3.718 0.097 1.481; O -2.835 0.586 2.919; H -2.089 0.964 2.398; H -2.421 -0.182 3.384; O 2.200 4.129 3.487; H 1.492 3.631 3.966; H 1.747 4.796 2.924; O 0.404 2.591 4.920; H -0.543 2.759 4.703; H 0.574 1.670 4.618; O 4.101 -1.324 1.312; H 4.363 -1.666 0.442; H 4.128 -2.093 1.903; O 3.220 2.545 1.525; H 4.068 2.143 1.820; H 2.895 3.105 2.276; O -2.193 -0.418 -3.523; H -3.083 -0.530 -3.893; H -1.832 -1.318 -3.482; O 1.135 5.984 1.674; H 0.922 5.381 0.925; H 1.873 6.525 1.355; O 5.475 1.012 2.113; H 5.065 0.149 1.883; H 5.712 0.934 3.050; O -2.235 3.114 4.132; H -2.594 2.225 3.934; H -1.886 3.406 3.259"}, {"species": "[Sn(C₂O₄)(OH)]⁻", "spin": "singlet", "coordination_number": 3, "shape": "distorted trigonal pyramidal", "bonds_to_the_centre": [{"donor": "carboxyl O of C₂O₄", "B3LYP-D4_lengths_Å": [2.233, 2.234], "ωB97M-V_bond_orders": [0.39, 0.38]}, {"donor": "OH", "B3LYP-D4_lengths_Å": [2.079], "ωB97M-V_bond_orders": [0.66]}], "ωB97M-V_charges_e": {"Sn": 1.14, "C₂O₄": -1.53, "OH": -0.61}, "most_positive_proton": {"on": "O", "ωB97M-V_charge_e": 0.381, "B3LYP-D4_bond_length_Å": 0.97}, "ωB97M-V_levels_eV": {"highest filled": -9.289, "lowest empty": 0.807}, "ωB97M-V_dipole_D": 15.52, "ωB97M-V_SMD_solvation_energy_kJ_per_mol": -283.3, "CCSD_T1_diagnostic": 0.0186, "B3LYP-D4_zero_point_energy_kJ_per_mol": 99.4, "symmetry_number": 1, "searched": {"relaxations by the learned potential": 220, "constitutions ranked by DFT": 22, "forms that DFT began to relax": 9}, "other_forms": [{"form": "[Sn(C₂O₄)(OH)(H₂O)]⁻", "spin": "singlet", "shape": "seesaw", "donors": {"carboxyl O of C₂O₄": 2, "H₂O": 1, "OH": 1}, "free_energy_above_it_with_no_outer_waters_kJ_per_mol": {"ωB97M-V": 7.5, "PBE0-D3(BJ)": 9.1, "r²SCAN-D4": 5.9, "LC-ωPBE-D3(BJ)": 10.6}}], "B3LYP-D4_harmonic_wavenumbers_cm⁻¹": "64 69 120 186 202 226 245 349 466 491 503 577 760 768 854 891 1298 1405 1672 1685 3787", "B3LYP-D4_atoms_Å": "Sn 0.000 0.000 0.000; O 2.700 -1.635 2.857; C 2.088 -1.033 1.975; O 0.863 -1.243 1.644; C 2.820 0.096 1.165; O 2.109 0.681 0.267; O 3.995 0.356 1.424; O 0.721 -1.414 -1.342; H 0.097 -1.557 -2.071", "its_clusters_with_outer_waters": [{"its_form_in_this_cluster": {"form": "[Sn(C₂O₄)(OH)(H₂O)]⁻", "spin": "singlet", "shape": "seesaw", "donors": {"carboxyl O of C₂O₄": 2, "OH": 1, "H₂O": 1}}, "hydrogen_bonds_given_to_the_outer_waters": 1, "hydrogen_bonds_taken_from_them": 7, "ωB97M-V_charge_on_them_e": -0.35, "B3LYP-D4_bonds_to_the_centre_Å": {"carboxyl O of C₂O₄": [2.271, 2.371], "OH": [2.117], "H₂O": [2.486]}, "ωB97M-V_chemical_potential_less_that_with_no_outer_waters_kJ_per_mol": -7.3}], "the_first_cluster's_B3LYP-D4_atoms_Å": "Sn 0.000 0.000 0.000; O 2.207 -0.917 3.590; C 1.794 -0.595 2.473; O 0.646 -0.896 1.984; C 2.712 0.262 1.547; O 2.149 0.826 0.567; O 3.928 0.329 1.826; O 1.282 -1.276 -1.100; H 0.776 -1.856 -1.691; O 5.332 -0.223 -0.621; H 4.607 -0.119 -1.286; H 4.926 0.054 0.225; O 5.427 -1.735 2.855; H 5.261 -1.871 3.800; H 4.788 -1.036 2.583; O 6.237 2.016 2.036; H 5.360 1.606 1.913; H 6.837 1.239 2.100; O 1.804 -3.442 4.710; H 1.930 -2.506 4.446; H 2.304 -3.935 4.018; O 3.266 -0.058 -2.432; H 2.514 -0.523 -1.970; H 3.454 -0.596 -3.215; O 5.327 -2.944 -0.486; H 5.483 -3.269 -1.385; H 5.398 -1.955 -0.553; O 7.738 -0.359 2.281; H 6.953 -0.919 2.499; H 8.042 -0.682 1.419; O 0.115 -4.255 0.660; H 1.047 -3.999 0.506; H -0.049 -4.033 1.609; O -0.490 -3.211 3.128; H -0.210 -2.339 2.773; H 0.218 -3.417 3.781; O 3.127 -4.635 2.594; H 2.713 -5.479 2.357; H 2.914 -4.034 1.844; O -1.347 -2.088 -0.056; H -0.812 -2.906 0.152; H -2.074 -2.084 0.586; O 2.699 -3.048 0.365; H 3.614 -3.062 -0.002; H 2.212 -2.343 -0.138"}], "run_times": ["a search by a learned potential (OrbMol-v2, with a cheap continuum), with single points and forces by B3LYP-D4 in C-PCM water in PySCF, 2 runs (18 to 19 atoms): 298 to 322 s each on 16 vCPUs (AMD EPYC, Intel Xeon).", "relaxation of the likeliest forms by B3LYP-D4 in C-PCM water, in PySCF, 2 runs (18 to 19 atoms): 433 to 641 s each on 8 vCPUs (AMD EPYC).", "a search by a learned potential (OrbMol-v2, with a cheap continuum), with single points by B3LYP-D4 in C-PCM water in PySCF (3 atoms): 18 s on 8 vCPUs (AMD EPYC).", "relaxation of the likeliest forms by B3LYP-D4 in C-PCM water, in PySCF (3 atoms): 17 s on 4 vCPUs (AMD EPYC).", "vibrations by B3LYP-D4 in C-PCM water, in PySCF, 3 runs (3 to 10 atoms): 5 to 300 s each on 4 vCPUs (AMD EPYC, Intel Xeon).", "def2-TZVPD single points in PySCF, in four functionals in SMD water, and in ωB97M-V also in C-PCM and a vacuum, 9 runs (3 to 16 atoms): 11 to 374 s each on 4 vCPUs (AMD EPYC, Intel Xeon).", "vibrations by B3LYP-D4 in C-PCM water, in PySCF, 3 runs (12 to 16 atoms): 114 to 301 s each on 16 vCPUs (AMD EPYC, Intel Xeon).", "a search of outer waters by a learned potential (OrbMol-v2, with a cheap continuum), 5 runs (45 to 52 atoms): 671 to 1,396 s each on 32 vCPUs (AMD EPYC, Intel Xeon).", "relaxation with outer waters by B3LYP-D4 in C-PCM water, in PySCF, 5 runs (45 to 52 atoms): 838 to 1,539 s each on 16 vCPUs (AMD EPYC, Intel Xeon).", "def2-TZVPD single points in PySCF, in three functionals in SMD water, 2 runs (51 to 52 atoms): 578 to 1,200 s each on 32 vCPUs (AMD EPYC).", "def2-TZVPD single points in PySCF, in three functionals in SMD water, 3 runs (45 to 49 atoms): 782 to 1,052 s each on 16 vCPUs (AMD EPYC).", "vibrations with outer waters by B3LYP-D4 in C-PCM water, in PySCF, 4 runs (45 to 49 atoms): 907 to 1,994 s each on 32 vCPUs (AMD EPYC, Intel Xeon).", "a search for forms with more bound waters by a learned potential (OrbMol-v2, with a cheap continuum), with single points by B3LYP-D4 in C-PCM water in PySCF (15 atoms): 50 s on 8 vCPUs (AMD EPYC)."]}